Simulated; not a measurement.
{"formula": "Ga2O3", "space_group": "C2/m", "property": "point defect", "of": {"defect": "interstitial Au"}, "method": {"name": "HSE06 supercell at one k-point, with the atoms relaxed from where r²SCAN left them after a search in PBEsol, and corrected for its size", "program": "VASP 6.6.1, with our DFT code for the band gap and the permittivities, and pydefect 0.10.1 for the correction", "known_error": "Twelve levels of V to Ni in five semiconductors, none an oxide or halide, lay 0.2 eV too near the valence band on average and up to 0.75; those tests had no relaxation in the hybrid and no 4d or 5d guest. This method failed a later check on impurities of many sorts, though it would have passed without the cases in Ge. It missed 11 of 52 measured levels, and we allowed at most a fifth. With each missed one put at a band edge, it was off by 17% of the gap on average, and a guess of mid-gap by 24%. That leaves out 54 more, which it hadn't settled or hadn't been run for. Of the 33 in hosts other than Ge it missed 2, and was off by 9%, against that guess's 24%."}, "notes": ["Charges from +4 to +1 were calculated, in a supercell of 80 atoms whose images lie 9.5 Å apart. There, at one mean-value k-point, away from Γ, VASP relaxed 25 defect structures with PBEsol, and then, with r²SCAN, the best at each charge that the defect held. A relaxation stops, often at its first step in the second functional, once it is predicted to gain under 4 meV more in the first or 8 meV in the second, and that gain is counted. One that runs out of steps may have up to 50 meV left. The size correction (after Kumagai and Oba) uses a static permittivity of 10.0 to 12.4 by axis.", "Each charge's spin was chosen at a k-point that splits degenerate levels, and in PBEsol unless another came close there, so a higher one may be the true one. Only its likeliest places were calculated, so a lower one may have been missed. Only the nearest neighbours are listed, so longer bonds may be left out.", "Spin–orbit coupling is left out, though it is strong in the 5d shell of Au, so any level or spin that involves that shell is less sure.", "The remaining notes are on the crystal's structure and ground state.", "The gap in r²SCAN is typically 20 to 30% too narrow, by our tests."], "caution": "Some of these results are doubtful; see the notes after them.", "structure": {"cell": {"a": 12.255, "b": 3.039, "c": 5.808, "beta": 103.81}, "sites": [["Ga", "4i", 0.0905, 0, 0.2948], ["Ga", "4i", 0.3413, 0, 0.1855], ["O", "4i", 0.1642, 0, 0.6092], ["O", "4i", 0.1733, 0, 0.0635], ["O", "4i", 0.4963, 0, 0.7562]], "relaxed_in": "r²SCAN", "starting_structure": "a measured one from the Crystallography Open Database"}, "values": {"host_band_gap_eV": 4.21, "stable_charges": null, "transition_levels": [{"charges": "+3/+1", "above_valence_band_eV": 1.09, "below_conduction_band_eV": 3.12}, {"charges": "+1/0", "above_valence_band_eV": null, "below_conduction_band_eV": null}]}, "ground_state": {"method": "r²SCAN", "program": "our DFT code", "energy_above_hull_meV_per_atom": 0, "magnetic_order": "none"}, "notes_on_the_results": {"notes": ["VASP then relaxed the perfect cell and four of the defect's structures in HSE06, on the same lattice. The perfect cell's atoms moved by up to 0.01 Å, which gained 0.03 eV, and the defect's structures were given the same moves beforehand. The valence-band top is the perfect cell's highest level, moved by r²SCAN's step from its k-point to the true top. The gap of 4.21 eV is HSE06's by our DFT code on r²SCAN's structure, plus the 0.03 eV by which relaxing widened it at the cell's k-point.", "The study in r²SCAN has these doubts. No charge more negative than +1 was calculated. The defect may rearrange again to take more carriers, so which of those are stable isn't known. The hybrid started only from its structures, so a level beside a charge of 0 isn't settled here either.", "With r²SCAN, VASP also ran the states that are stable or nearly so in a larger supercell, of 160 atoms whose images lie 12.2 Å apart, but at a charge of +4, a carrier that was held in the first cell didn't stay localised there. So they all keep the first cell's energies, of which that state's is less sure than usual.", "As the Fermi level rises through the gap, the defect's charge seems to go from +3 to +1, then 0. (+3/+1) lies 1.09 eV above the valence-band top and 3.12 eV below the conduction-band bottom. It takes more than one electron at once (negative U), and there the charge +2 lies 0.23 eV higher. (+1/0) is shallow: no supercell had that charge, and a hydrogen-like model with a calculated band mass of 0.26 free-electron masses binds it by roughly 0.03 eV. No negative state was found to be stable in the gap.", "Counting from the valence-band top, the study from r²SCAN's energies, in HSE06's gap of 4.18 eV on r²SCAN's structure, has (+3/+1) at 1.11 eV; (+1/0) shallow, about 0.03 eV from the conduction-band bottom by a hydrogen-like model. Not all of that study's levels are settled.", "At a charge of +3, it has 4 O at 1.92 to 2.07 Å, and one Ga atom has moved 1.2 Å away from it. At a charge of +1, it has 2 O at 1.96 Å.", "The defect's own relaxation in HSE06 gained 0.24 eV at +4, 0.10 eV at +3, 0.08 eV at +2 and 0.04 eV at +1.", "The following capture's numbers are only for information, and aren't settled, since one of its two states isn't counted as stable. At a charge of +3 the defect can capture an electron from the conduction-band bottom, which frees 2.88 eV. The atoms then move, by 6.6 amu^½ Å in mass-weighted distance, and give 2.09 eV to phonons, so the emission peaks at 0.79 eV. Of that relaxation, 0.32 eV is the correction for the cell's size, mostly for the ions' polarisation beyond it. The motion and its forces are only those within the cell. By the forces that set off that motion, the phonons' mean energy is 50 meV, and so the Huang–Rhys factor is 42. That makes the band 0.76 eV wide at half its height in the cold, and 0.88 eV at 300 K. The two states' parabolas cross 0.08 eV up, which is the classical barrier to capture without light. Any error in HSE06's gap passes into these energies. This capture is at the level (+3/+2), 1.33 eV above the valence-band top and 2.88 eV below the conduction-band bottom. That isn't among the levels above, since the state at a charge of +2 misses being stable by 0.23 eV where it comes nearest. In that state, with one unpaired electron and 50% of the atoms' spin on one Au, it has 3 O at 1.92 to 2.31 Å, and one Ga atom has moved 1.3 Å away from it.", "Where Au has a partly filled d or f shell, its levels are less sure, since its starting structures and spins come from semilocal functionals, and a hybrid too can misplace such a shell. No run was made at a charge of 0, so a deeper state there isn't ruled out. No run was made at a negative charge, since the search stops where PBEsol shows no level of the defect's own for more electrons, so such a state isn't ruled out. No search was made for a distortion that traps its electron on the host's atoms, and one so light is taken to stay free.", "HSE06 often makes so wide a gap too narrow, by a few tenths of an eV or, in the widest, by over 2 eV, so levels may lie further from one edge or both than is given, and one just inside the true gap may be missed.", "This defect has no settled list of stable charges in HSE06 or DD-RSH-CAM, so the functionals aren't compared on those, or on whether it has donor or acceptor levels. The one level that can be compared is (+3/+1): r²SCAN, HSE06 and DD-RSH-CAM put it 27%, 26% and 36% of the way up their gaps, and differ by 10% of the gap. Levels that aren't settled in HSE06 or DD-RSH-CAM are left out of this comparison, and the functionals may differ more on those. These results aren't independent: each hybrid starts from r²SCAN's structures and spins and tries no other charge, and r²SCAN takes HSE06's band edges.", "Across a series of dopants between the atoms in this crystal, r²SCAN, HSE06 and DD-RSH-CAM mostly agree on the trend of the levels that all three give as values. Among 9 dopants, 30 pairs of those levels have the same charges and lie at least 5% of the gap apart in some functional, and all three put 28 of these pairs in the same order. That leaves out any level that one of them doesn't settle, on which they may agree less. On whether a dopant can turn positive, negative, both or neither anywhere in the gap, they agree for 9 of the 9 whose stable charges all three give."]}, "run_times": {"this_property": ["Our DFT code, r²SCAN single point (10 atoms, 96 k-points): 14 s on 4 vCPUs (Intel Xeon).", "Our DFT code, HSE06 single point with band energies (10 atoms, 72 k-points, bands at 5 k-points): 32 s on 16 vCPUs (Intel Xeon).", "Our DFT code, r²SCAN single point with band energies (10 atoms, 200 k-points, bands at 4 k-points): 5 s on 4 vCPUs (Intel Xeon).", "Our DFT code, r²SCAN DFPT Γ-point phonons, permittivity and Born charges with their ground state (10 atoms, 96 k-points, further k-points of its own for the field's response): 20 s on 16 vCPUs (Intel Xeon).", "pydefect, finite-size charge corrections, 39 runs: 2 to 4 s each on 4 vCPUs, summing to 89 s.", "Its runs, timed or not, include those on the perfect crystal, and the semilocal search for the defect's structures."]}}